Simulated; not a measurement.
{"formula": "YNiAl4Ge2", "space_group": "R-3m", "property": "relaxed structure and formation energy", "method": {"name": "r²SCAN", "program": "dft", "known_error": "On alloys and other crystals with few anions or none in our tests, it missed measured formation enthalpies by 0.05 eV per atom and volumes by 1.5% on average."}, "notes": ["A learned potential took the relaxation's first steps, and DFT finished it. No distortion of lower symmetry was looked for, except any that an order of spins or orbitals brings, so the crystal may be unstable against one.", "The hull is built from a list of measured and predicted phases of these elements, in the same method. Most of those were relaxed by a learned potential and then loosely by DFT, which in a few left the potential's cell as it was.", "In our tests the cohesive energies of 22 transition metals missed by 0.4 eV per atom on average, and a compound carries its elements' errors in proportion.", "The states at the Fermi level are averaged over about 0.1 eV.", "A label such as Al1 counts that element's sites, in the structure's order.", "Our list of phases has no other structure of this formula, so none was compared."], "structure": {"cell": {"a": 4.071, "c": 30.847}, "sites": [["Y", "3a", 0, 0, 0], ["Ni", "3b", 0, 0, 0.5], ["Al", "6c", 0, 0, 0.189], ["Al", "6c", 0, 0, 0.423], ["Ge", "6c", 0, 0, 0.2764]], "relaxed_in": "r²SCAN", "before_relaxation": {"source": "a calculated one from the Open Quantum Materials Database", "space_group": "R-3m", "cell": {"a": 4.099, "c": 30.913}, "sites": [["Y", "3a", 0, 0, 0], ["Ni", "3b", 0, 0, 0.5], ["Al", "6c", 0, 0, 0.1891], ["Al", "6c", 0, 0, 0.4223], ["Ge", "6c", 0, 0, 0.277]]}}, "values": {"formation_energy_eV_per_atom": -0.559, "energy_above_hull_meV_per_atom": 0, "cohesive_energy_eV_per_atom": 4.42, "band_gap_eV": 0.0, "states_at_fermi_level_per_eV_per_atom": 0.15, "unenhanced_sommerfeld_coefficient_mJ_per_K2_per_mol_of_atoms": 0.36, "density_g_per_cm3": 4.51, "volume_Å3_per_atom": 18.44, "magnetic_order": "none", "dimensions_of_bonding": 3, "is_polar": false, "nearest_neighbours_Å": {"Ni–Al": 2.38, "Al–Ge": 2.56, "Y–Ge": 2.93}, "neighbours": {"Y": "6 Ge at 2.93 Å [octahedron]", "Ni": "8 Al (2 at 2.38 and 6 at 2.45 Å) [cube]", "Al1": "3 Ni at 2.45 Å, 1 Ge at 2.70 Å and 6 Al (3 at 2.72 and 3 at 2.89 Å)", "Al2": "1 Ni at 2.38 Å, 3 Ge at 2.56 Å and 3 Al at 2.89 Å", "Ge": "4 Al (3 at 2.56 and 1 at 2.70 Å) and 3 Y at 2.93 Å"}, "shortest_distances_of_other_pairs_Å": {"Y–Al": 3.63}, "lowest_mixture_of_other_formulas": [{"formula": "YAl2Ge2", "space_group": "P-3m1", "share_of_atoms": 0.625, "formation_energy_eV_per_atom": -0.485, "structure_is_from": "the Materials Project"}, {"formula": "Ni2Al3", "space_group": "P-3m1", "share_of_atoms": 0.208, "formation_energy_eV_per_atom": -0.64, "structure_is_from": "the Materials Project"}, {"formula": "NiAl3", "space_group": "Pnma", "share_of_atoms": 0.167, "formation_energy_eV_per_atom": -0.412, "structure_is_from": "the Materials Project"}], "energy_above_that_mixture_meV_per_atom": -54}, "notes_on_the_results": {"notes": ["The formation energy is relative to hcp Y (ferromagnetic in r²SCAN, unlike the real metal; the moments lower it by about 40 meV per atom), ferromagnetic fcc Ni, fcc Al and diamond Ge.", "The relaxed crystal is itself among the listed phases, one from OQMD.", "No moments survive from a start with parallel spins."]}, "run_times": {"relaxation_and_ground_state": ["r²SCAN single point, 4 runs (8 atoms): from 4 s (338 k-points, light settings) to 10 s (338 k-points, spin-polarised, light settings) on 4 vCPUs (AMD EPYC), summing to 29 s.", "r²SCAN relaxation (8 atoms, 338 k-points, 5 steps): 12 s on 16 vCPUs (AMD EPYC).", "r²SCAN single point with band energies (8 atoms, 392 k-points, bands at 180 k-points): 9 s on 16 vCPUs (AMD EPYC).", "Together these used 7.5 vCPU-minutes."]}}